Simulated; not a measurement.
{"material": "amorphous SiO₂/largely crystalline HfO₂ with an oxide layer of 75% Sr and 25% Ge", "family": "dipole layers between amorphous silica and largely crystalline hafnia", "design": {"dopant": "Ge", "codopant": "Sr", "share": 75}, "added_cations_1e14_per_cm2": {"Ge": 1.81, "Sr": 5.44}, "method": "Learned potentials made this structure. NEP89 quenched the two films, and PET-MAD relaxed them, and then, with every mass set to 25 u, melted the middle of the stack at 5000 K, held it at 3200 K for 4.5 ps, cooled it to 1400 K in 9 ps and then to 100 K, and relaxed it. r²SCAN at 500 eV (PAW, Γ point, dipole correction) then relaxed it for up to 12 steps, towards 0.12 eV/Å. Atoms tagged 0 stayed where the potentials put them, and those tagged 2 moved as one body. The undoped stacks' and crystalline oxides' values were calculated beforehand in the DFT code, with the same PAW files. A threshold shift is the vacuum step of a blank, which is the same stack with a layer of HfO₂, less this stack's.", "check_against_measurements": "This method missed its check: for six elements, differences between mean shifts were 0.32 V off, where 0.25 was allowed and predicting no change gives 0.44. That supports a large change's direction, and not its size. The other quantities are unchecked. No measured shift was compared for Ge. Measured with Sr alone, in other stacks: the most negative of five caps of unknown dose (Kirsch et al., Applied Physics Letters, 2008), whose shifts were 0.25 to 0.6 V in size (Sivasubramani et al., VLSI Symposium 2007).", "limits": "There is no silicon channel, gate metal or fixed charge, and the layer was put at the interface by hand. The potentials have no explicit long-range electrostatics. PET-MAD's energies favour large dipoles more than r²SCAN's do, so it probably exaggerates differences between layers. The slab's free faces can set its gap. The melt's height is fixed by an assumed volume for each oxide, which the added thickness mostly repeats.", "note": "This is one small glass. Its step scatters from glass to glass by 0.6 to 1.2 V, depending on the layer, so only the mean of many is a prediction. A state's shares are as the DFT code divides it among the atoms, and another division would give other shares.", "zero_of_the_shifts": "The blank only adds HfO₂ to HfO₂, which should shift nothing, yet its vacuum step lies 0.26 ± 0.05 V from that of the stack with no layer, for an unknown cause. So the zero of these shifts is unsure by about that much, and those from the blank were mostly more negative than the measured ones.", "threshold_shift_of_all_cells_V": {"mean": -0.923, "standard_error": 0.083, "cells": 128, "mean_from_the_stack_with_no_layer": -0.659}, "r2SCAN": {"vacuum_step_hafnia_less_silica_eV": 0.879, "slab_gap_eV": 2.763, "highest_filled_state_shares": {"O": 0.93, "Si": 0.0, "Hf": 0.03, "Sr": 0.03, "Ge": 0.0}, "lowest_empty_state_shares": {"O": 0.61, "Si": 0.36, "Hf": 0.0, "Sr": 0.02, "Ge": 0.01}, "threshold_shift_V": -2.109, "largest_force_left_eV_per_angstrom": 0.078, "dopants": {"Ge": {"effective_coordination_number": 3.85, "oxygen_bond_angstrom": 1.764, "share_of_its_oxygens_on_Si": 0.38, "share_of_its_oxygens_on_Hf": 0.38}, "Sr": {"effective_coordination_number": 4.8, "oxygen_bond_angstrom": 2.518, "share_of_its_oxygens_on_Si": 0.35, "share_of_its_oxygens_on_Hf": 0.53}}, "Si_O_Si_bridges": 43, "oxygens_on_one_Si": 9, "O_O_bonds": 0}, "structure_from_the_learned_potentials": {"cell_angstrom": [10.5, 10.5, 29.0], "elements": "O Si O O Si Si O O O O O Si O Si O Si O O Si O O O O Si Si O Si O Si O Si O O O Si Si O O Si O O O Si O Si O Si Si Si O O O Si Si O O O Si O O O O O O O Si O O O O O O O O O Hf Hf O O O O O O O O Hf O O O O O O O Hf O O O O O O Hf Hf O O O O Hf O Hf Hf O O O Hf Hf O O O O Hf O O O Hf O Hf O O O Hf Hf Hf O Hf O Hf O Hf Hf Hf Hf O O Hf Sr Sr O Sr Sr Sr O O Ge O O Sr O O O O Ge O", "tags": "100000110010011000101101101111001010101110010001001100001110001000001010212211122222122112221212211112211111122111121221112122222222221111221111111111111111111111", "positions_angstrom": [[8.42, 9.5, 9.531], [5.124, 1.172, 6.125], [5.323, 3.706, 8.463], [8.865, 1.651, 5.828], [7.66, 2.62, 6.346], [10.136, 1.412, 6.798], [0.876, 3.43, 10.139], [3.602, 0.512, 10.212], [8.237, 4.099, 6.094], [4.528, 6.225, 8.469], [0.287, 8.411, 12.168], [8.641, 9.618, 7.954], [7.549, 8.554, 5.103], [3.311, 0.954, 11.724], [5.078, 5.843, 12.517], [0.167, 6.698, 8.489], [8.772, 8.165, 7.252], [3.753, 8.69, 8.93], [2.836, 9.946, 9.27], [9.89, 0.076, 7.676], [8.738, 3.814, 9.918], [7.115, 2.084, 12.64], [0.75, 8.021, 7.692], [9.769, 7.316, 11.488], [1.766, 8.934, 11.723], [2.434, 0.303, 7.988], [7.311, 8.856, 10.533], [8.197, 7.828, 11.467], [2.261, 3.811, 10.941], [3.311, 4.159, 9.783], [5.025, 7.752, 8.513], [9.002, 6.321, 5.284], [6.116, 1.888, 10.227], [10.246, 2.674, 7.826], [9.763, 5.018, 13.608], [6.013, 2.256, 8.66], [2.275, 10.375, 12.455], [3.163, 4.462, 7.065], [10.044, 3.336, 9.292], [2.504, 3.945, 14.628], [6.692, 10.07, 11.404], [3.552, 1.296, 5.744], [1.809, 5.321, 6.763], [4.748, 1.009, 12.436], [9.44, 5.14, 6.312], [1.423, 5.681, 8.316], [2.34, 0.419, 6.379], [1.935, 5.395, 15.008], [8.935, 7.883, 5.644], [7.305, 10.165, 7.23], [1.604, 9.389, 10.16], [8.186, 5.185, 13.944], [4.047, 4.688, 8.457], [1.264, 8.144, 6.143], [5.156, 1.198, 7.762], [0.493, 4.634, 6.043], [6.199, 8.022, 9.652], [6.253, 1.134, 11.719], [10.036, 3.443, 13.504], [9.471, 5.82, 7.79], [0.996, 1.225, 5.973], [10.416, 8.448, 5.24], [9.828, 5.863, 12.152], [2.024, 6.709, 5.897], [6.22, 2.295, 5.634], [6.49, 9.203, 6.182], [7.465, 2.416, 7.951], [5.609, 8.139, 7.037], [10.255, 7.1, 9.954], [2.268, 9.375, 5.856], [2.596, 2.427, 11.777], [5.518, 10.246, 5.447], [4.392, 5.037, 23.847], [3.166, 1.319, 19.581], [6.876, 10.286, 22.08], [8.351, 3.286, 23.466], [9.186, 6.811, 19.668], [5.85, 10.202, 18.315], [0.096, 6.793, 18.226], [1.626, 3.283, 22.081], [4.394, 8.535, 23.844], [6.873, 3.287, 22.084], [9.599, 3.295, 21.879], [4.394, 1.536, 23.844], [2.506, 6.655, 19.216], [5.761, 5.037, 22.374], [4.352, 10.288, 21.887], [5.56, 3.302, 18.362], [8.271, 1.61, 19.987], [1.626, 6.783, 22.083], [1.952, 1.531, 23.894], [9.646, 1.538, 23.833], [5.203, 5.018, 20.3], [0.513, 5.033, 22.366], [7.861, 6.793, 17.994], [7.206, 8.537, 23.895], [1.951, 5.031, 23.896], [0.341, 1.602, 20.18], [2.589, 1.509, 16.651], [5.609, 1.524, 20.23], [1.635, 1.779, 18.343], [0.516, 8.532, 22.363], [4.348, 6.788, 21.888], [8.185, 5.018, 19.784], [8.365, 8.684, 19.614], [0.295, 3.344, 18.113], [6.861, 1.581, 18.23], [2.077, 5.555, 16.602], [7.48, 8.786, 17.52], [0.516, 1.532, 22.363], [7.207, 1.535, 23.894], [0.45, 10.431, 18.179], [6.186, 8.546, 16.073], [9.433, 10.453, 19.7], [4.313, 3.132, 19.849], [1.952, 8.534, 23.894], [1.391, 8.916, 16.464], [6.875, 6.786, 22.084], [1.629, 10.284, 22.078], [1.337, 5.134, 18.411], [5.42, 8.451, 20.299], [10.14, 0.812, 15.48], [9.645, 5.038, 23.84], [9.351, 3.31, 19.663], [9.646, 8.535, 23.835], [8.352, 6.784, 23.467], [4.346, 3.291, 21.889], [9.599, 6.787, 21.878], [7.204, 5.036, 23.897], [3.097, 3.282, 23.473], [8.352, 10.284, 23.464], [5.764, 1.535, 22.372], [9.602, 10.287, 21.878], [3.099, 10.282, 23.47], [0.407, 8.649, 20.18], [6.834, 4.995, 17.993], [5.211, 6.257, 17.978], [4.441, 6.796, 19.653], [3.098, 6.782, 23.473], [5.764, 8.536, 22.372], [4.527, 10.234, 19.786], [6.484, 4.62, 16.107], [0.256, 5.006, 20.211], [1.463, 8.377, 18.452], [4.386, 10.105, 16.332], [6.313, 6.554, 14.777], [6.106, 1.567, 16.364], [7.225, 4.396, 11.763], [4.266, 3.419, 16.279], [8.002, 2.663, 15.119], [8.354, 0.185, 17.91], [2.225, 5.09, 11.903], [3.413, 6.251, 12.605], [3.316, 9.114, 18.655], [8.128, 3.219, 17.91], [1.264, 1.984, 14.275], [0.388, 5.714, 14.563], [2.789, 3.695, 18.689], [9.114, 8.735, 16.372], [2.95, 6.505, 14.284], [10.4, 9.894, 16.396], [2.921, 7.819, 11.878]]}, "structure_after_r2SCAN": {"cell_angstrom": [10.5, 10.5, 29.0], "elements": "O Si O O Si Si O O O O O Si O Si O Si O O Si O O O O Si Si O Si O Si O Si O O O Si Si O O Si O O O Si O Si O Si Si Si O O O Si Si O O O Si O O O O O O O Si O O O O O O O O O Hf Hf O O O O O O O O Hf O O O O O O O Hf O O O O O O Hf Hf O O O O Hf O Hf Hf O O O Hf Hf O O O O Hf O O O Hf O Hf O O O Hf Hf Hf O Hf O Hf O Hf Hf Hf Hf O O Hf Sr Sr O Sr Sr Sr O O Ge O O Sr O O O O Ge O", "tags": "100000110010011000101101101111001010101110010001001100001110001000001010212211122222122112221212211112211111122111121221112122222222221111221111111111111111111111", "positions_angstrom": [[8.389, 9.537, 9.525], [5.124, 1.172, 6.125], [5.323, 3.706, 8.463], [8.865, 1.651, 5.828], [7.66, 2.62, 6.346], [10.136, 1.412, 6.798], [0.844, 3.39, 10.107], [3.537, 0.507, 10.21], [8.237, 4.099, 6.094], [4.528, 6.225, 8.469], [0.22, 8.382, 12.144], [8.641, 9.618, 7.954], [7.549, 8.554, 5.103], [3.224, 0.963, 11.715], [4.896, 5.808, 12.46], [0.167, 6.698, 8.489], [8.772, 8.165, 7.252], [3.753, 8.69, 8.93], [2.807, 9.926, 9.272], [9.89, 0.076, 7.676], [8.673, 3.749, 9.909], [7.015, 2.042, 12.635], [0.75, 8.021, 7.692], [9.695, 7.289, 11.469], [1.685, 8.933, 11.705], [2.434, 0.303, 7.988], [7.28, 8.87, 10.52], [8.153, 7.856, 11.442], [2.208, 3.82, 10.909], [3.288, 4.15, 9.762], [5.025, 7.752, 8.513], [9.002, 6.321, 5.284], [6.072, 1.86, 10.214], [10.246, 2.674, 7.826], [9.512, 4.97, 13.524], [6.013, 2.256, 8.66], [2.152, 10.398, 12.416], [3.163, 4.462, 7.065], [9.997, 3.303, 9.303], [2.158, 3.878, 14.424], [6.609, 10.048, 11.384], [3.552, 1.296, 5.744], [1.809, 5.321, 6.763], [4.662, 0.975, 12.416], [9.44, 5.14, 6.312], [1.423, 5.681, 8.316], [2.34, 0.419, 6.379], [1.64, 5.317, 14.906], [8.935, 7.883, 5.644], [7.305, 10.165, 7.23], [1.555, 9.363, 10.125], [7.945, 5.186, 13.836], [4.047, 4.688, 8.457], [1.264, 8.144, 6.143], [5.156, 1.198, 7.762], [0.493, 4.634, 6.043], [6.196, 8.021, 9.627], [6.164, 1.098, 11.716], [9.744, 3.403, 13.359], [9.471, 5.82, 7.79], [0.996, 1.225, 5.973], [10.416, 8.448, 5.24], [9.666, 5.821, 12.068], [2.024, 6.709, 5.897], [6.22, 2.295, 5.634], [6.49, 9.203, 6.182], [7.465, 2.416, 7.951], [5.609, 8.139, 7.037], [10.212, 7.109, 9.932], [2.268, 9.375, 5.856], [2.565, 2.453, 11.742], [5.518, 10.246, 5.447], [3.791, 4.888, 23.669], [2.613, 1.146, 19.362], [6.275, 10.137, 21.901], [7.75, 3.137, 23.288], [8.642, 6.677, 19.479], [5.299, 10.052, 18.148], [-0.456, 6.634, 18.01], [1.025, 3.134, 21.902], [3.793, 8.386, 23.665], [6.272, 3.138, 21.906], [8.997, 3.146, 21.701], [3.793, 1.387, 23.666], [1.922, 6.501, 19.071], [5.16, 4.888, 22.196], [3.75, 10.139, 21.708], [5.009, 3.167, 18.203], [7.699, 1.46, 19.832], [1.025, 6.634, 21.904], [1.351, 1.382, 23.716], [9.045, 1.389, 23.654], [4.633, 4.868, 20.113], [-0.088, 4.884, 22.187], [7.321, 6.668, 17.779], [6.605, 8.388, 23.717], [1.35, 4.882, 23.717], [-0.228, 1.47, 19.974], [2.032, 1.405, 16.458], [5.031, 1.366, 20.045], [1.076, 1.652, 18.168], [-0.085, 8.383, 22.185], [3.746, 6.639, 21.71], [7.622, 4.892, 19.602], [7.797, 8.548, 19.426], [-0.278, 3.207, 17.899], [6.288, 1.436, 18.113], [1.717, 5.399, 16.502], [6.938, 8.689, 17.362], [-0.085, 1.383, 22.184], [6.606, 1.386, 23.716], [-0.1, 10.28, 17.99], [5.662, 8.473, 15.906], [8.876, 10.31, 19.531], [3.746, 2.981, 19.682], [1.351, 8.385, 23.716], [0.859, 8.768, 16.264], [6.274, 6.637, 21.906], [1.028, 10.134, 21.899], [0.784, 4.982, 18.244], [4.851, 8.295, 20.119], [9.662, 0.691, 15.291], [9.044, 4.889, 23.662], [8.794, 3.161, 19.495], [9.045, 8.386, 23.657], [7.751, 6.635, 23.289], [3.745, 3.142, 21.711], [8.998, 6.638, 21.7], [6.603, 4.887, 23.719], [2.496, 3.133, 23.295], [7.751, 10.135, 23.286], [5.162, 1.386, 22.194], [9.001, 10.138, 21.7], [2.497, 10.133, 23.292], [-0.177, 8.492, 19.974], [6.284, 4.875, 17.875], [4.664, 6.124, 17.822], [3.857, 6.653, 19.488], [2.497, 6.633, 23.295], [5.163, 8.387, 22.194], [3.959, 10.07, 19.614], [6.051, 4.484, 15.956], [-0.32, 4.861, 20.018], [0.903, 8.211, 18.263], [3.812, 9.917, 16.194], [6.11, 6.485, 14.736], [5.59, 1.433, 16.218], [7.081, 4.318, 11.75], [3.852, 3.263, 16.099], [7.633, 2.545, 15.173], [7.814, 0.071, 17.736], [2.072, 5.147, 11.78], [3.246, 6.24, 12.592], [2.766, 8.926, 18.476], [7.575, 3.063, 17.771], [0.869, 1.874, 14.194], [0.109, 5.689, 14.472], [2.191, 3.527, 18.578], [8.563, 8.628, 16.173], [2.685, 6.442, 14.237], [9.874, 9.764, 16.218], [2.862, 7.854, 11.887]]}, "run_times": ["melt and quench of 2 cells with the learned potential PET-MAD, 64 runs (162 atoms): 2,434 to 6,188 s each on 4 vCPUs (AMD EPYC, Intel Xeon).", "r²SCAN relaxation, 128 runs (162 atoms): 106 to 1,242 s each on 16 vCPUs (AMD EPYC, Intel Xeon).", "HSE06 single point, 4 runs (162 atoms): 413 to 866 s each on 16 vCPUs (AMD EPYC, Intel Xeon)."]}